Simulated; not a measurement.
{"formula": "CuFeSe2", "space_group": "P-42m", "property": "relaxed structure and ground state", "method": {"name": "r²SCAN+D4", "program": "dft", "in_general": "The crystal is relaxed with density functional theory in a plane-wave PAW code, using r²SCAN+D4, with spin. That is r²SCAN, a meta-GGA functional, with the D4 correction for dispersion forces. DFT starts from a learned potential's guess (PET-MAD or PET-OMat) where that lies near the starting structure, and from the starting structure too where the guess goes far. A few collinear magnetic orders are tried wherever a moment survives, and the relaxation keeps the starting symmetry unless such an order lowers it. All this is at 0 K, for perfectly ordered crystals, without zero-point energy, spin–orbit coupling or a Hubbard U. D4 adds an attraction between pairs of atoms, whose strength goes by their elements, their numbers of neighbours and their estimated charges, and a term for triples. For many elements the pairs' strength can change abruptly with the number of neighbours, which put steps of up to 40 meV per atom in the energies of their measured crystals as we scaled the cells. Such steps turned up with Be, Na, Mg, K, Ca, Cr, Mn, Fe, Co, Ni, Rb, Sr, Tc, Ru, Pd, In, Sn, Cs, Ba, Eu, Re, Os, Tl and Pb, though seldom with some of them. Smaller ones, of up to about 7 meV per atom, also turned up with some of the other elements, most often Mo and W.", "caveats": ["X-rays barely tell Cu from Fe. Here Fe is on two sites in equal numbers, as Mössbauer spectra show. The structure was published in P-42c, but lies within 0.1 Å of one in P-42m with half the cell."]}, "notes": ["The dispersion term of r²SCAN+D4 can change abruptly with an atom's number of neighbours. As we scaled measured crystals' cells, this put steps of up to 39 meV per atom in the energies of some with Fe. We didn't check this crystal or its elements' references for such a step. One could make its cell and energy wrong."], "values": {"volume_Å3_per_atom": 20.94, "density_g_per_cm3": 5.5, "formation_energy_eV_per_atom": -0.378, "band_gap_eV": 0.57, "least_direct_gap_eV": 0.83, "magnetic_order": "antiferromagnetic", "net_spin_moment_μB_per_formula_unit": 0.0, "largest_atomic_spin_moment_μB": 3.26}, "structure": {"cell": {"a": 5.491, "c": 5.557}, "sites": [["Cu", "2e", 0.5, 0, 0], ["Fe", "1a", 0, 0, 0], ["Fe", "1c", 0, 0, 0.5], ["Se", "4n", 0.2498, 0.2498, 0.2557]], "relaxed_in": "r²SCAN+D4", "starting_structure": "a guess, made by exchanging Cu and Fe in an entry of the Crystallography Open Database", "before_relaxation": {"space_group": "P-42c", "cell": {"a": 5.53, "c": 11.049}, "sites": [["Fe", "2a", 0, 0, 0.25], ["Fe", "2e", 0, 0, 0], ["Cu", "4m", 0, 0.5, 0.0001], ["Se", "8n", 0.2487, 0.2597, 0.1254]]}}, "notes_on_the_results": {"notes": ["Relaxed CuFeSe₂: space group P-42m, 8 atoms in the primitive cell, 20.94 Å³ per atom, 5.50 g/cm³", "The crystal began in space group P-42c with 16 atoms in the primitive cell, and ended within 0.03 Å of this higher symmetry.", "Neighbours: Cu has 4 Se at 2.41 Å and 2 Fe at 2.75 Å [CuSe₄ tetrahedron]. Fe1 has 4 Se at 2.40 Å, 4 Cu at 2.75 Å and 2 Fe at 2.78 Å [FeSe₄ tetrahedron]. Fe2 has 4 Se at 2.37 Å and 2 Fe at 2.78 Å [FeSe₄ tetrahedron]. Se has 2 Fe at 2.37 and 2.40 Å and 2 Cu at 2.41 Å. The shortest Cu–Cu distance is 3.88 Å.", "DFT ends in this structure both from the starting structure and from a learned potential's guess.", "Formation energy: −0.378 eV per atom, from fcc Cu (space group Fm-3m), ferromagnetic bcc Fe (space group Im-3m) and trigonal Se (space group P3_121).", "Magnetism: antiferromagnetic, with no net moment. Spins are opposed in all of the Fe1–Fe2 pairs at 2.78 Å. The spins form alternating (102) layers, 2.5 Å apart. The moments within atomic spheres, whose radii are about 0.4 of each atom's shortest bond and so grow with it, are Fe2 ±3.26; Fe1 ±3.16; Cu ±0.05 and 0.00 μB.", "This is the lowest state found from 16 collinear starts. On the structure relaxed from parallel spins, rougher runs with fewer k-points give the states these energies in meV per Fe, by the share of pairs that are opposed: this order (all of Fe1–Fe2 at 2.68 Å, none of Fe2–Fe2 at 5.36 Å and half at 5.52 Å), −290; all of Fe1–Fe2 at 2.68 Å, none of Fe2–Fe2 at 5.36 Å and none at 5.52 Å, −286; all of Fe1–Fe2 at 2.68 Å, none of Fe2–Fe2 at 5.36 Å and all at 5.52 Å, −286; parallel, 0. With each relaxed and with the full k-points, this state lies 360 meV per Fe below parallel spins. The list leaves out further states, from −142 up. In the list, the state at 0 is a metal.", "Band gap (r²SCAN+D4): 0.57 eV, indirect. The least direct gap is 0.83 eV. That is in the zone of the magnetic cell, which is twice as large as the crystal's primitive cell and folds its bands."]}, "run_times": {"this_calculation": ["The learned potential PET-OMat, first guess at the structure, which DFT may not use (16 atoms): 8 s on 4 vCPUs (Intel Xeon).", "r²SCAN+D4 single point, 9 runs (16 atoms): from 12 s (100 k-points, light settings) to 37 s (128 k-points, spin-polarised, light settings) on 4 vCPUs (AMD EPYC), summing to 3.5 min.", "r²SCAN+D4 single point, 14 runs (spin-polarised): from 17 s (16 atoms, 75 k-points, light settings) to 82 s (32 atoms, 64 k-points, light settings) on 16 vCPUs, summing to 11 min.", "r²SCAN+D4 relaxation, 9 runs: from 17 s (16 atoms, 128 k-points, spin-polarised, 2 steps) to 4.3 min (16 atoms, 128 k-points, spin-polarised, 15 steps) on 16 vCPUs, summing to 14 min.", "r²SCAN+D4 single point with band energies, 2 runs (16 atoms, 144 k-points, spin-polarised): 24 s (bands at 11 k-points) and 1.9 min (bands at 108 k-points) on 16 vCPUs.", "Together these used 7.5 vCPU-hours."]}}